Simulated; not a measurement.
{"formula": "ZrNbAlC", "space_group": "P6_3mc", "property": "plasma frequency and Fermi velocity", "method": {"name": "r²SCAN", "program": "The DFT code and BoltzTraP2 26.3.1", "known_error": "In our tests on 28 metals, its plasma frequencies missed the measured ones by 13% in the median and were mostly too high, most of all in the magnets Fe and FeSn, at 1.7 and 2.6 times the measured."}, "notes": ["BoltzTraP2 interpolated the bands from 805 irreducible k-points. The sums over the Fermi surface are at 300 K, without spin–orbit coupling. The plasma frequency is Drude's, unscreened. All electrons are taken to have one mean free path λ, which isn't calculated. Correlations that make electrons heavier are left out."], "values": {"plasma_frequency_eV": 3.59, "rms_fermi_velocity_1e5_m_per_s": 5.0, "resistivity_times_mean_free_path_1e-16_ohm_m2": 20.4, "lowest_plasma_frequency_eV": 3.37, "highest_plasma_frequency_eV": 3.69, "resistivity_times_mean_free_path_along_best_axis_1e-16_ohm_m2": 19.7, "resistivity_times_mean_free_path_along_worst_axis_1e-16_ohm_m2": 20.7}, "structure": {"cell": {"a": 3.196, "c": 14.298}, "sites": [["Zr", "2b", "1/3", "2/3", 0], ["Nb", "2b", "1/3", "2/3", 0.3226], ["Al", "2b", "1/3", "2/3", 0.667], ["C", "2a", 0, 0, 0.4062]], "relaxed_in": "r²SCAN", "starting_structure": "a calculated one from the Open Quantum Materials Database"}, "ground_state": {"method": "r²SCAN", "program": "dft", "energy_above_hull_meV_per_atom": 47, "magnetic_order": "none"}, "notes_on_the_results": {"notes": ["The plasma frequency is 3.69 eV in the ab plane and 3.37 along c, with a root mean square of 3.59. On their own k-mesh, these sums have 0.31 states per eV and atom at the Fermi level.", "The resistivity times λ is 20.7 × 10⁻¹⁶ Ω m² in the ab plane and 19.7 along c, with a harmonic mean of 20.4."]}, "run_times": {"this_property": ["r²SCAN single point with band energies, 2 runs (8 atoms, 432 k-points): 15 s (bands at 81 k-points) and 17 s (bands at 144 k-points) on 4 vCPUs (AMD EPYC).", "r²SCAN single point with band energies, 5 runs (8 atoms, 432 k-points): from 11 s (bands at 340 k-points) to 19 s (bands at 320 k-points) on 16 vCPUs (AMD EPYC), summing to 69 s.", "BoltzTraP2, band interpolation and Boltzmann transport, 4 runs (8 atoms, 6 bands): from 6 s (81 irreducible k-points) to 11 s (805 irreducible k-points) on 4 vCPUs (AMD EPYC), summing to 30 s.", "Together these used 23 vCPU-minutes."]}}